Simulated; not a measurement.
{"formula": "LiCu2Si", "space_group": "Fm-3m", "property": "surface energy and work function", "of": {"face": "(1 1 1)", "termination": "half a plane of Li, with Cu at 0.82 Å beneath it as cut"}, "method": {"name": "r²SCAN on a slab", "program": "dft", "known_error": "In our r²SCAN tests, work functions were 0.2 eV too low on average and up to 0.7 (37 faces of 16 crystals), and five elements' mean surface energies within 21% of measurement; compounds' are untested."}, "notes": ["The surface stress is rough: in our test on one face of a metal, it went from 0.8 to 1.9 N/m with the mesh and the thickness.", "The cut leaves half of one plane on each side, and a face that ends in a whole plane can have very different values.", "The cut breaks 28.4 Li–Cu (2.47 Å), 21.3 Cu–Cu (2.85 Å), 21.3 Li–Si (2.85 Å) and 14.2 Cu–Si (2.47 Å) bonds per nm², for the two new faces together.", "The slab is bare and stoichiometric. A learned potential (PET-OMat) chose its cut and starting positions, from which r²SCAN relaxed it. A reconstruction may have been missed, and no other thickness was tried."], "caution": "Some of these results are doubtful; see the notes after them.", "structure": {"cell": {"a": 5.701}, "sites": [["Li", "4a", 0, 0, 0], ["Cu", "8c", 0.25, 0.25, 0.25], ["Si", "4b", 0.5, 0.5, 0.5]], "relaxed_in": "r²SCAN", "starting_structure": "a measured one from the Crystallography Open Database", "slab": {"atoms": 40, "thickness_A": 16.5, "surface_cell": {"a": 4.03, "b": 6.98, "gamma": 90.0}}}, "values": {"surface_energy_J_per_m2": 1.08, "work_function_eV": 3.2, "tensile_surface_stress_averaged_over_directions_N_per_m": 0.5, "outer_atoms_move_out_from_slab_middle_A": {"Li": 0.15}}, "ground_state": {"method": "r²SCAN", "program": "dft", "energy_above_hull_meV_per_atom": 10, "magnetic_order": "none"}, "notes_on_the_results": {"notes": ["Relaxing moves Cu atoms by up to 1.2 Å, so the values are of a face that has rearranged, and may no longer end as it was cut.", "Another cut of this face gives 1.07 J/m², as the mean of its two sides.", "The remaining notes are on the crystal's structure and ground state.", "Learned potentials relaxed some other structures of this formula and put them higher, and DFT didn't calculate them, so one may still be lower."]}, "run_times": {"this_property": ["The learned potential PET-OMat, first guess at the structure, which DFT may not use (4 atoms): 11 s on 4 vCPUs (AMD EPYC).", "The learned potential PET-OMat, screening and relaxations of candidate slabs, 3 runs (at most 112 atoms): from 28 s (1 face) to 1.9 min (7 faces) on 16 vCPUs (AMD EPYC), summing to 3.1 min.", "r²SCAN relaxation in a fixed cell, 5 runs (cell with vacuum): from 13 s (20 atoms, 81 k-points, 5 steps) to 1.8 min (40 atoms, 54 k-points, 8 steps) on 16 vCPUs, summing to 3.4 min.", "r²SCAN single point, 6 runs: from 29 s (4 atoms, 3,920 k-points) to 4.2 min (40 atoms, 112 k-points, cell with vacuum) on 4 vCPUs (Intel Xeon), summing to 10 min.", "r²SCAN single point, 4 runs: from 17 s (20 atoms, 196 k-points, cell with vacuum) to 52 s (40 atoms, 98 k-points, cell with vacuum) on 16 vCPUs (Intel Xeon), summing to 2.0 min.", "Together these used 3.0 vCPU-hours.", "These runs were for 5 cuts of its faces together."]}}